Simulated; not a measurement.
{"formula": "NaAgPbCl4", "space_group": "Imma", "property": "Bader charges", "method": {"name": "r²SCAN+rVV10, with Bader's analysis of the density", "program": "our DFT code", "known_error": "In our tests on over 100 crystals, our DFT code's and VASP's mean charges of an element differed by 0.01 e in the median, and by about 0.3 e at most, in perchlorates, where our DFT code's match a calculation with all the electrons."}, "notes": ["A Bader charge is not an oxidation state: in a salt it's usually smaller, and in an alloy it also counts how the atoms share the space.", "Our own script averages the atoms' charges, and gives any maximum of the density on a bond between two like atoms of a non-metal or metalloid to those atoms.", "The values leave out spin–orbit coupling.", "The remaining notes are on the crystal's structure and ground state.", "r²SCAN+rVV10 puts Cu's and Ag's filled d levels too high, so such a compound's gap is typically 1 to 2 eV too narrow, and can close.", "With spin–orbit coupling a gap in r²SCAN+rVV10 is usually too narrow, so it needn't be nearer the real one than the gap without."], "values": {"mean_charges_e": {"Na": 0.88, "Ag": 0.61, "Pb": 1.31, "Cl": -0.7}, "mean_basin_volumes_Å3": {"Na": 9.0, "Ag": 24.5, "Pb": 23.9, "Cl": 32.7}}, "structure": {"cell": {"a": 7.91, "b": 8.494, "c": 11.267}, "sites": [["Na", "4c", 0.25, 0.25, 0.25], ["Ag", "4e", 0, 0.25, 0.6575], ["Pb", "4a", 0, 0, 0], ["Cl", "8h", 0, 0.023, 0.2535], ["Cl", "8i", 0.2491, 0.25, 0.0009]], "relaxed_in": "r²SCAN+rVV10", "starting_structure": "a calculated one from the Alexandria database"}, "ground_state": {"method": "r²SCAN+rVV10", "program": "our DFT code", "energy_above_hull_meV_per_atom": 62, "magnetic_order": "none"}, "run_times": {"this_property": ["Our DFT code, r²SCAN+rVV10 single point with Bader charges (14 atoms, 5×5×5 k-mesh): 14 s on 16 vCPUs (Intel Xeon)."]}}